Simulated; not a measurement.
{"formula": "Y4Te3Se2S2", "space_group": "C2/m", "property": "spin–orbit splittings at the band edges", "method": {"name": "r²SCAN with spin–orbit coupling", "program": "dft", "known_error": "In our tests on 11 semiconductors with no atom heavier than tellurium, r²SCAN's split-off energies were typically 5% under the measured ones (in Carrier and Wei, arXiv:cond-mat/0403409), while its gaps are usually too narrow, and its spin splittings have had only one test against measurement (Sakano et al., arXiv:1205.3005)."}, "notes": ["The bands, and so the gap, were made self-consistent with spin–orbit coupling, with no atom moved.", "The crystal has an inversion, which with time reversal keeps every level twofold, so no band's spins are split.", "Coordinates of k are in the reciprocal axes of the conventional cell.", "The remaining notes are on the crystal's structure and ground state.", "The gap in r²SCAN+rVV10 is typically 20 to 30% too narrow, by our tests."], "values": {"r²SCAN_gap_without_the_coupling_eV": 1.64, "r²SCAN_gap_with_the_coupling_eV": 1.57, "valence_top_at": "near k = (0, 0.42, 0.5)", "conduction_bottom_at": "zone-boundary point k = (0, 0, 0.5)", "valence_spin_splitting_meV": 0, "valence_spin_splitting_coefficient_α_eV_Å": 0, "conduction_spin_splitting_meV": 0, "conduction_spin_splitting_coefficient_α_eV_Å": 0}, "structure": {"cell": {"a": 6.864, "b": 13.905, "c": 6.795, "beta": 104.4}, "sites": [["Y", "8j", 0.2355, 0.3406, 0.7526], ["Te", "2a", 0, 0, 0], ["Te", "4i", 0.3761, 0, 0.6346], ["Se", "4h", 0, 0.2037, 0.5], ["S", "4g", 0, 0.2817, 0]], "relaxed_in": "r²SCAN+rVV10", "starting_structure": "a calculated one, made by putting other elements into a structure from the Materials Project or the Crystallography Open Database and relaxing it with the learned potential PET-OMat"}, "ground_state": {"method": "r²SCAN+rVV10", "program": "dft", "energy_above_hull_meV_per_atom": 13, "magnetic_order": "none"}, "notes_on_the_results": {"notes": ["Without the coupling, neither edge is a threefold level that lies clear of the other bands, so no split-off energy is given."]}, "run_times": {"this_property": ["r²SCAN single point, 2 runs (11 atoms): 15 s (36 k-points) and 22 s (135 k-points) on 4 vCPUs (AMD EPYC).", "r²SCAN single point with band energies (11 atoms, 36 k-points, bands at 81 k-points): 11 s on 16 vCPUs (AMD EPYC).", "r²SCAN single point with band energies (11 atoms, 36 k-points, bands at 14 k-points): 12 s on 4 vCPUs (AMD EPYC).", "r²SCAN+SOC single point with band energies (11 atoms, 36 k-points, with a search for the band edges over many further k-points): 17 s on 16 vCPUs (AMD EPYC).", "Together these used 11 vCPU-minutes."]}}